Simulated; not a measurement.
{"formula": "CaMnSn", "space_group": "P4/nmm", "property": "band gap and magnetic moments under pressure", "method": {"name": "r²SCAN, from cells of slightly less and more volume with the shape and atoms relaxed, at 0 K", "program": "dft", "known_error": "In our tests of r²SCAN on nine mostly stiff crystals without moments, the gap's dE/d ln V was on average 1.0 eV from the measured one and its dE/dP 7 meV per GPa, though a soft crystal's error per GPa can be many times that, and those tests say nothing of a magnet's slopes."}, "notes": ["The slopes leave out spin–orbit coupling, which can change them.", "The remaining notes are on the crystal's structure and ground state.", "r²SCAN can choose the wrong magnetic order, or give one to a crystal that really has none."], "caution": "Some of these results are doubtful; see the notes after them.", "values": {"gap_slope_with_pressure_meV_per_GPa": -19.6, "gap_slope_with_log_volume_eV": 0.95, "least_direct_gap_slope_with_log_volume_eV": 0.85, "log_moment_slope_with_log_volume": 0.26, "hydrostatic_bulk_modulus_GPa": 48.3}, "structure": {"origin_choice": 2, "cell": {"a": 4.507, "c": 7.428}, "sites": [["Ca", "2c", 0.25, 0.25, 0.3267], ["Mn", "2a", 0.75, 0.25, 0], ["Sn", "2c", 0.25, 0.25, 0.7737]], "relaxed_in": "r²SCAN", "starting_structure": "a measured one from the Crystallography Open Database"}, "ground_state": {"method": "r²SCAN", "program": "dft", "energy_above_hull_meV_per_atom": 0, "band_gap_eV": 0.29, "band_gap_with_spin_orbit_eV": 0.27, "magnetic_order": "antiferromagnetic"}, "notes_on_the_results": {"notes": ["With 1% less and more volume (steps of 0.01 in ln V), and the shape and atoms relaxed, in the same magnetic order, the pressure changes by +0.49 and −0.47 GPa, which is a bulk modulus of 48.3 GPa. Each 1% of volume changes a by 0.33% and c by 0.34%.", "The r²SCAN gap changes by −10 meV when squeezed and by +9 meV when stretched, so dE/d ln V is 0.95 eV and dE/dP is −19.6 meV per GPa.", "The least direct gap changes by −9 meV when squeezed and by +8 meV when stretched, so its dE/d ln V is 0.85 eV and its dE/dP is −17.5 meV per GPa.", "The integral of the spin density's size, which is 1.56 μB per atom, changes by −0.26% when squeezed and by +0.26% when stretched, so d ln m/d ln V is 0.26.", "A slope of under 1 eV in the volume is within the method's error, so even its sign is unsure.", "The remaining notes are on the crystal's structure and ground state.", "Calculated moments can open a gap as narrow as this crystal's in one that is really a metal, as r²SCAN's do in TaSe₂, though a real gap may also be wider."]}, "run_times": {"this_property": ["r²SCAN relaxation in a fixed cell, 5 runs (12 atoms, 128 k-points, spin-polarised): from 11 s (1 step) to 16 s (4 steps) on 16 vCPUs (AMD EPYC), summing to 66 s.", "r²SCAN single point with band energies, 3 runs (12 atoms, 128 k-points, bands at 67 k-points, spin-polarised): 16 to 21 s each on 16 vCPUs (AMD EPYC), summing to 54 s.", "Together these used 32 vCPU-minutes."]}}